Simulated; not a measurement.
{"formula": "AsOCl", "space_group": "P2_1/c", "property": "spin–orbit splittings at the band edges", "method": {"name": "r²SCAN with spin–orbit coupling", "program": "dft", "known_error": "In our tests on 11 semiconductors with no atom heavier than tellurium, r²SCAN's split-off energies were typically 5% under the measured ones (in Carrier and Wei, arXiv:cond-mat/0403409), while its gaps are usually too narrow, and its spin splittings have had only one test against measurement (Sakano et al., arXiv:1205.3005)."}, "notes": ["The bands, and so the gap, were made self-consistent with spin–orbit coupling, with no atom moved.", "The crystal has an inversion, which with time reversal keeps every level twofold, so no band's spins are split.", "Coordinates of k are in the reciprocal axes of the conventional cell.", "The remaining notes are on the crystal's structure and ground state.", "The gap in r²SCAN+rVV10 is typically 20 to 30% too narrow, by our tests."], "caution": "The crystal's structure or ground state is in some doubt; see the notes after the results.", "values": {"r²SCAN_gap_without_the_coupling_eV": 2.8, "r²SCAN_gap_with_the_coupling_eV": 2.8, "valence_top_at": "zone-boundary point k = (0.5, 0, 0)", "conduction_bottom_at": "Γ", "valence_spin_splitting_meV": 0, "valence_spin_splitting_coefficient_α_eV_Å": 0, "conduction_spin_splitting_meV": 0, "conduction_spin_splitting_coefficient_α_eV_Å": 0}, "structure": {"cell": {"a": 6.075, "b": 4.478, "c": 10.89, "beta": 118.72}, "sites": [["As", "4e", 0.2102, 0.2019, 0.3085], ["O", "4e", 0.1121, 0.6774, 0.7783], ["Cl", "4e", 0.2739, 0.2391, 0.5293]], "relaxed_in": "r²SCAN+rVV10", "starting_structure": "a calculated one, made by putting other elements into a structure from the Materials Project or the Crystallography Open Database and relaxing it with the learned potential PET-OMat"}, "ground_state": {"method": "r²SCAN+rVV10", "program": "dft", "energy_above_hull_meV_per_atom": 5, "magnetic_order": "none"}, "notes_on_the_results": {"notes": ["Without the coupling, neither edge is a threefold level that lies clear of the other bands, so no split-off energy is given.", "The remaining notes are on the crystal's structure and ground state.", "The crystal's relaxation moved far from the starting structure.", "The crystal lies 5 meV per atom above another structure of this formula, one from Alexandria in space group C2."]}, "run_times": {"this_property": ["r²SCAN single point, 2 runs (12 atoms): 9 s (36 k-points) and 25 s (150 k-points) on 4 vCPUs (Intel Xeon).", "r²SCAN single point with band energies (12 atoms, 36 k-points, bands at 103 k-points): 5 s on 16 vCPUs (AMD EPYC).", "r²SCAN single point with band energies (12 atoms, 36 k-points, bands at 21 k-points): 16 s on 4 vCPUs (Intel Xeon).", "r²SCAN+SOC single point with band energies (12 atoms, 36 k-points, with a search for the band edges over many further k-points): 16 s on 16 vCPUs (Intel Xeon).", "Together these used 8.9 vCPU-minutes."]}}